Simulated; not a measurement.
{"formula": "RbMnBr3", "space_group": "P6_3cm", "property": "magnetic ordering temperature, exchange couplings and magnons", "method": {"name": "r²SCAN+U+rVV10 (U = 1.7 eV on Mn) fit to collinear orders' energies, with a classical Monte Carlo", "program": "The DFT code and UppASD 6.0.2", "known_error": "On oxides and fluorides with a U it was mostly too low, and came within a quarter of the measured ordering temperature for 7 of 9 in our first test but only 1 of 11 in a second, where it gave 0.1 to 2 times the measured one, and it was far too high for a ferromagnetic iodide."}, "notes": ["These values belong to the calculated collinear order, which may well not be the real one, and another order would have others.", "The couplings are from the energies of collinear orders, with the relaxed crystal held. 11 runs were made, in cells of up to 60 atoms. The k-meshes have 8 to 16 points.", "The Curie–Weiss temperature is much rougher than an ordering temperature, and can have the wrong sign where couplings compete.", "A coupling's neighbours are the number of such pairs that an atom of its first site has, on average.", "With the same couplings, quantum spins S would have mean-field and Curie–Weiss temperatures (S + 1)/S times as large as these classical ones.", "With a U the couplings and magnons may still be too strong. Classical spins order too low, which can hide that in the temperature.", "An element's sites are numbered as they come in the structure.", "The remaining notes are on the crystal's structure and ground state.", "In our tests on five chlorides and bromides, the gap in r²SCAN with a U was up to 1.5 eV too narrow.", "r²SCAN+U+rVV10 can choose the wrong magnetic order, or give one to a crystal that really has none."], "caution": "Some of these results are doubtful; see the notes after them.", "structure": {"cell": {"a": 12.806, "c": 6.483}, "sites": [["Rb", "6c", 0.3354, 0, 0], ["Mn", "2a", 0, 0, 0.1787], ["Mn", "4b", "1/3", "2/3", 0.2949], ["Br", "6c", 0.1668, 0, 0.4264], ["Br", "12d", 0.1673, 0.499, 0.5464]], "relaxed_in": "r²SCAN+U+rVV10 (U = 1.7 eV on Mn)", "starting_structure": "a calculated one from the Open Quantum Materials Database"}, "values": {"neel_temperature_K": null, "mean_field_temperature_K": null, "curie_weiss_temperature_K": -98, "model_keeps_the_order": null, "magnon_bandwidth_meV": null, "mean_spins_with_what_they_induce_μB": {"Mn1": 5.0, "Mn2": 5.0}, "chief_couplings": [{"pair": "Mn1–Mn1", "distance_Å": 3.24, "neighbours": 2, "spins": "opposed", "J_meV": -12.2}, {"pair": "Mn2–Mn2", "distance_Å": 3.24, "neighbours": 2, "spins": "opposed", "J_meV": -12.1}, {"pair": "Mn1–Mn2", "distance_Å": 7.43, "neighbours": 6, "spins": "half opposed", "J_meV": -0.29}]}, "ground_state": {"method": "r²SCAN+U+rVV10", "program": "dft", "energy_above_hull_meV_per_atom": 0, "magnetic_order": "antiferromagnetic"}, "notes_on_the_results": {"notes": ["They are fitted to E = −Σ J e·e over pairs of unit vectors, so a positive J favours parallel spins. There are 6 couplings, out to 7.4 Å, which take in those of longer bonds. Of the couplings, 3 are too small to tell from none, and taken as none. The fit misses the energies by 0.49 meV per spin, where those energies span 26 meV per spin. So large a misfit could hide weak couplings that matter, so the results are rough.", "All of one atom's couplings add up to: Mn1 +24.4, Mn2 +24.2 meV. In such a sum each counts as positive where it favours this order. In the model, parallel spins lie 25 meV per spin above this order, with the structure held.", "Cooled in UppASD, the model ends in another collinear order, 0.58 meV per spin below this order. That gain is 4.6% of the cooled state's energy. In that state the Mn1–Mn2 pairs at 7.43 Å that are parallel in this order have a mean cosine of −1.00. The gain is under twice what the fit misses its own energies by, so it doesn't show which state is really lower.", "In a classical Monte Carlo (UppASD) the cooled state orders at 29 K, against 99 K in mean field. Since that state isn't the collinear order that was calculated, neither of its temperatures is given as a value."]}, "run_times": {"this_property": ["r²SCAN+U+rVV10 single point, 11 runs (spin-polarised): from 16 s (30 atoms, 16 k-points) to 31 s (60 atoms, 2×2×2 k-mesh) on 16 vCPUs (AMD EPYC), summing to 4.1 min.", "UppASD, classical Heisenberg Monte Carlo temperature scan with the model's ground state (6 spins and 18 couplings per cell, supercells of some thousands of spins): 50 s on 16 vCPUs (AMD EPYC).", "Together these used 78 vCPU-minutes."]}}